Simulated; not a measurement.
{"property": "migration barrier of a dopant or an impurity", "host": "BAs", "host_structure": "zinc-blende", "guest": "Mg", "defect": "interstitial Mg", "charge": 2, "unpaired_electrons": 0, "choice_of_charge": "Only this charge was tried. It needn't be the stable one at a given Fermi level.", "definition": "The highest point of the lowest path that was found on which the guest can travel without end in at least one direction, counted from the defect's lowest form (a form is a relaxed local minimum), at a fixed charge and spin. As for diffusion in equilibrium, the path needn't pass through that form, though a guest that starts there has to get out of it first. The guest may take a host atom's site while that atom stays beside it (within 3.3 Å for the lowest form, unless the path has a lower one, and about 4.7 Å on the way, or 0.3 Å more in the larger cell). It leaves out the energy to form the defect, and any trapping at others.", "method": "Plane-wave PAW DFT in our DFT code, on the host's r²SCAN lattice, with the supercell fixed and all atoms free. Forms were relaxed from many starts and joined by climbing-image elastic bands, in r²SCAN at 420 eV, in 64 sites with 2×2×2 k-points. The search then went on from its low forms and hops in 216 sites with one mean-value k-point. In all it took 38 relaxations and 11 bands in r²SCAN. r²SCAN's barrier is from single points on the deciding structures, at 520 eV with 2×2×2 k-points. HSE06's adds to each of those the change from r²SCAN to HSE06 in the 64-site cell, where both relaxed the forms and the bands. HSE06 had no search of its own. The barrier has no spin polarisation. Single points at 420 eV, with the searches' k-points, then tested the lowest form and the highest saddle against r²SCAN's triplet and, if that lay under 2.5 eV above, against a start with opposite spins. Warnings about magnetism can come from those. A charged cell has a uniform background, and no correction, which would nearly cancel in a barrier. There is no zero-point, thermal, spin–orbit or added dispersion term.", "known_errors": "Against measured barriers of interstitials, r²SCAN missed 13 in covalent semiconductors, mostly silicon, by 0.11 eV on average (at worst 0.75 too low); 5 of H, Li and He in TiO₂, SnO₂ and In₂O₃ by 0.42 eV on average (at worst 1.15 too low); and 10 loosely measured ones, most in nitrides, by 0.43 eV on average (at worst 1.15 too low). HSE06 did about as well. None was of a halogen or in HfO₂, ZrO₂ or Al₂O₃, and a measured barrier can include trapping or be along a harder direction. The search can miss a lower form or path. A second one, with other random starts and twice the effort, moved 3 of 97 barriers by over 0.1 eV. VASP, on the same structures, came within 0.02 eV of 18 r²SCAN barriers of closed-shell defects in hosts with a gap, on average, and 0.11 at worst.", "migration_barrier_eV": {"r2SCAN": 2.1, "HSE06": 2.14}, "r2SCAN_barrier_is_for_travel": "in all three dimensions", "directions": {"about": "These are r²SCAN's as relaxed, and those by extent count from form A. Directions and planes are in the conventional cell, and stand for their equivalents, which together may span more dimensions than one path does. All but the lowest had a lighter search, and so are upper bounds.", "r2SCAN_barriers_by_extent_of_travel_eV": {"in all three dimensions": 2.1}}, "path": {"about": "Structures and energies here are r²SCAN's as relaxed, before the final single points, and energies count from form A. A letter stands for all of a form's copies by symmetry, and a hop may be taken either way. Up to five of the lowest forms are listed, with those on the path. Other atoms than those named may lie well off their sites.", "forms": {"A": {"r2SCAN_energy_eV": 0.0, "is": "Mg between the sites. Nearest to the guest are 4 B at 2.18 Å and 6 As at 2.52 Å."}, "B": {"r2SCAN_energy_eV": 1.36, "is": "Mg between the sites. Nearest to the guest are 4 As at 2.28 to 2.29 Å and 6 B at 2.45 to 2.46 Å."}}, "hops": [{"hop": 1, "between": ["A", "B"], "largest_moves": "Mg by 2.1 Å", "r2SCAN_energies_along_it_eV": [0.0, 0.93, 2.1, 1.72, 1.36], "is_the_highest": true}], "a_sequence_of_hops_that_repeats": [1, 1], "at_the_highest_saddle": "Nearest to the guest are 3 B at 2.18 to 2.19 Å and 3 As at 2.26 Å."}, "r2SCAN_as_relaxed_by_sites_in_the_supercell_eV": {"64": 2.15, "216": 2.1, "64, for the larger cell's form and saddle": 2.15}, "structures": {"about": "The cells are the host's r²SCAN ones. The atoms are those within 4.5 Å of the guest, in Å from it, as r²SCAN relaxed them. The saddle needn't lie beside the lowest form.", "space_group": "F-43m (216)", "conventional_cell_ang": [[4.784, 0.0, 0.0], [0.0, 4.784, 0.0], [0.0, 0.0, 4.784]], "supercell_ang": [[0.0, -14.351, 0.0], [-14.351, 0.0, 0.0], [0.0, 0.0, -14.351]], "lowest_form": ["Mg 0.00 0.00 0.00", "B -1.25 -1.26 1.26", "B 1.26 -1.26 -1.25", "B 1.26 1.26 1.26", "B -1.26 1.26 -1.26", "As 0.00 0.00 -2.52", "As -2.52 0.00 0.00", "As 0.00 2.52 0.00", "As 0.00 -2.52 0.00", "As 2.52 0.00 0.00", "As 0.00 0.00 2.52", "B 1.22 1.22 -3.63", "B -3.63 -1.22 -1.22", "B -1.22 -3.63 -1.22", "B 3.63 1.22 -1.22", "B 1.22 3.63 -1.22", "B -1.22 -1.22 -3.63", "B -3.63 1.22 1.22", "B -1.22 1.22 3.63", "B -1.22 3.63 1.22", "B 1.22 -3.63 1.22", "B 1.22 -1.22 3.63", "B 3.63 -1.22 1.22", "As 2.40 2.40 -2.40", "As -2.40 -2.40 -2.40", "As -2.40 2.40 2.40", "As 2.40 -2.40 2.40", "As 2.43 -2.43 -2.43", "As -2.43 -2.43 2.43", "As 2.43 2.43 2.43", "As -2.43 2.43 -2.43"], "highest_saddle": ["Mg 0.00 0.00 0.00", "B 2.04 0.54 0.54", "B -0.54 -2.04 0.54", "B -0.54 0.54 -2.05", "As 0.80 1.95 -0.81", "As -1.95 -0.80 -0.81", "As 0.81 -0.81 1.95", "As -1.66 1.66 1.66", "B -0.48 0.48 2.94", "B -0.48 2.94 0.48", "B -2.94 0.48 0.48", "B 1.88 -1.88 -1.89", "As 3.13 -0.70 -0.71", "As 0.70 -3.13 -0.71", "As 0.70 -0.70 -3.13", "As 3.16 1.73 1.73", "As -1.73 -3.16 1.73", "As -1.73 1.73 -3.16", "B 2.00 3.00 -2.01", "B -3.00 -2.00 -2.01", "B 2.01 -2.01 3.00", "As 0.72 1.70 4.10", "As -1.70 -0.72 4.10", "As 0.72 4.10 1.69", "As -4.10 -0.72 1.69", "As -1.70 4.10 -0.73", "As -4.10 1.70 -0.73"]}, "warnings_in_any_run_including_those_set_aside": {"cutoff_below_recommended": "The cutoff of 420 eV is below the recommended 500 eV.", "neb_end_point": "The last end point is at least 1.371 eV higher than another geometry on the same side of the energy maximum, so the barrier from this end point is underestimated.", "lost_moment": "An atom or the cell lost its initial magnetic moment."}, "run_times": ["a first look at one charge, with several r²SCAN relaxations side by side, in our DFT code (65 atoms): 242 s on 16 vCPUs (AMD EPYC).", "a stretch of the search, which is many r²SCAN relaxations and elastic bands, in our DFT code, 2 runs (65 to 217 atoms): 1,106 to 1,571 s each on 16 vCPUs (AMD EPYC).", "r²SCAN single point, in our DFT code, 2 runs (65 atoms): 38 s each on 16 vCPUs (AMD EPYC).", "r²SCAN single point, at the higher cutoff and on the finer mesh, in our DFT code, 2 runs (217 atoms): 195 to 230 s each on 16 vCPUs (AMD EPYC).", "relaxations in r²SCAN and then in HSE06, in our DFT code (65 atoms): 138 s on 16 vCPUs (AMD EPYC).", "elastic bands in r²SCAN and then in HSE06, with their ends' relaxations, in our DFT code (65 atoms): 580 s on 16 vCPUs (AMD EPYC).", "HSE06 single point, in our DFT code (65 atoms): 98 s on 16 vCPUs (AMD EPYC).", "r²SCAN single points that test a closed shell against spin-polarised states, in our DFT code (217 atoms): 679 s on 16 vCPUs (AMD EPYC).", "r²SCAN and HSE06 single points that test a closed shell against spin-polarised states, in our DFT code, 2 runs (65 atoms): 648 to 661 s each on 16 vCPUs (AMD EPYC)."]}